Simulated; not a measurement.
{"formula": "Na2CrV2Se6", "space_group": "C2/m", "property": "Bader charges", "method": {"name": "r²SCAN, with Bader's analysis of the density", "program": "our DFT code", "known_error": "In our tests on over 100 crystals, our DFT code's and VASP's mean charges of an element differed by 0.01 e in the median, and by about 0.3 e at most, in perchlorates, where our DFT code's match a calculation with all the electrons."}, "notes": ["A Bader charge is not an oxidation state: in a salt it's usually smaller, and in an alloy it also counts how the atoms share the space.", "Our own script averages the atoms' charges, and gives any maximum of the density on a bond between two like atoms of a non-metal or metalloid to those atoms.", "Electrons between the atoms, as in an electride, count as an atom's unless the density has a maximum there.", "The remaining notes are on the crystal's structure and ground state.", "Without a U, r²SCAN can turn an insulating sulfide or selenide with moments into a metal, as r²SCAN did GaV₄S₈ in our tests, though most such metals had no gap in HSE06 either.", "r²SCAN can give a metal moments that are too large, or that the real one lacks, and can choose the wrong order."], "caution": "The crystal's structure or ground state is in some doubt; see the notes after the results.", "values": {"mean_charges_e": {"Na": 0.86, "Cr": 1.24, "V": 1.43, "Se": -0.97}, "mean_basin_volumes_Å3": {"Na": 9.7, "Cr": 10.5, "V": 10.4, "Se": 31.7}}, "structure": {"cell": {"a": 6.238, "b": 11.034, "c": 7.382, "beta": 108.02}, "sites": [["Na", "4g", 0, 0.1591, 0], ["Cr", "2c", 0, 0, 0.5], ["V", "4h", 0, 0.3212, 0.5], ["Se", "4i", 0.2662, 0, 0.3054], ["Se", "8j", 0.2434, 0.1629, 0.71]], "relaxed_in": "r²SCAN", "starting_structure": "a calculated one, made by putting other elements into a structure from the Materials Project or the Crystallography Open Database and relaxing it with the learned potential PET-OMat"}, "ground_state": {"method": "r²SCAN", "program": "our DFT code", "energy_above_hull_meV_per_atom": 28, "magnetic_order": "ferromagnetic", "kind_of_order_is_decided_in_this_method": false}, "notes_on_the_results": {"notes": ["The remaining notes are on the crystal's structure and ground state.", "The magnetic order is undecided, since the lowest states are too close to rank with confidence."]}, "run_times": {"this_property": ["Our DFT code, r²SCAN single point with Bader charges (11 atoms, 384 k-points, spin-polarised): 1.9 min on 16 vCPUs (Intel Xeon)."]}}